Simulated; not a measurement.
{"formula": "BaGeO2(OH)2", "space_group": "Cc", "property": "refractive index and optical absorption", "method": {"name": "r²SCAN by independent particles, moved to HSE06's gap, without excitons, local fields, phonons or spin–orbit coupling", "program": "dft", "known_error": "In our tests on 54 crystals with direct gaps over 1.2 eV, it missed the refractive index measured below the gap by 3% on average, while Abbe numbers were about a quarter too high, and absorption near the edge was often only half the measured."}, "notes": ["The remaining notes are on the crystal's structure and ground state.", "The gap in r²SCAN is typically 20 to 30% too narrow, by our tests."], "values": {"refractive_index_at_long_wavelengths": 1.68, "electronic_permittivity": 2.83, "refractive_index_at_589_nm": 1.7, "refractive_index_at_589_nm_by_polarisation": {"perpendicular to the bc plane": 1.69, "along b": 1.7, "along c": 1.71}, "birefringence_at_long_wavelengths": 0.023, "birefringence_at_589_nm": 0.024, "abbe_number": 56, "onset_of_direct_absorption_at_1_per_μm_eV": 6.05, "onset_above_band_gap_eV": 0.18, "onset_of_direct_absorption_at_10_per_μm_eV": 6.84, "direct_absorption_at_589_nm_per_μm": 0, "efficiency_of_an_ideal_solar_cell_0.5_μm_thick_by_direct_absorption_percent": 0.0}, "structure": {"cell": {"a": 7.067, "b": 10.853, "c": 6.463, "beta": 122.58}, "sites": [["Ba", "4a", 0, 0.1346, 0], ["Ge", "4a", 0.0024, 0.3675, 0.5031], ["O", "4a", 0.0361, 0.3323, 0.2638], ["O", "4a", 0.273, 0.4151, 0.758], ["O", "4a", 0.3229, 0.0001, 0.4256], ["O", "4a", 0.3892, 0.2478, 0.0896], ["H", "4a", 0.3213, 0.3504, 0.8921], ["H", "4a", 0.4058, 0.0647, 0.559]], "relaxed_in": "r²SCAN", "starting_structure": "a guess, made by putting other elements into another crystal's structure, and relaxing or resizing it with learned potentials"}, "ground_state": {"method": "r²SCAN", "program": "dft", "energy_above_hull_meV_per_atom": 0, "magnetic_order": "none"}, "notes_on_the_results": {"notes": ["Every transition is moved up by 1.15 eV, which makes the least direct gap 5.90 eV, as in HSE06. The band gap in HSE06 is 5.87 eV, and without phonons nothing is absorbed between the two.", "The transition across r²SCAN's least direct gap, at Γ, is weak: its Kane energy 2|p|²/m is 0.98 eV, as a mean over polarisations. That is summed over the 2 transitions within about 0.03 eV of the lowest. The first transition at that point whose mean Kane energy is 1 eV or more lies 0.16 eV higher.", "Some polarisation reaches 1 per μm at 5.94 eV, and at 6.14 eV all of them do, a spread of 0.19 eV. The first polarisation lies nearly perpendicular to the bc plane and the last along b, 90° apart.", "Up to 13 eV, the mean ε₂, smoothed by 0.1 eV, has peaks of 2.7 at 8.8 eV, 3.0 at 11.2 eV and 2.9 at 12.0 eV.", "The onsets share the error of HSE06's gap. In our tests on crystals other than halides to which it gave 4 to 6 eV, HSE06 missed 14 measured band gaps by 0.4 eV on average, nearly always too narrow, and 28 edges of absorption by as much, either way."]}, "run_times": {"this_property": ["HSE06 single point with band energies (16 atoms, 3×3×3 k-mesh, bands at 6 k-points): 15 s on 16 vCPUs (AMD EPYC).", "r²SCAN single point with independent-particle optics (16 atoms, 90 k-points, 107 bands, k·p interpolation between the k-points): 85 s on 4 vCPUs (Intel Xeon).", "r²SCAN single point with independent-particle optics (16 atoms, 90 k-points, 1 k-point for the optics, 40 empty bands): 19 s on 4 vCPUs (AMD EPYC).", "Together these used 11 vCPU-minutes."]}}